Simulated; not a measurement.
{"formula": "CuZnV2O7", "space_group": "C2", "property": "magnetic ground state among collinear orders", "method": {"name": "r²SCAN", "program": "dft", "known_error": "On insulators without a U in our tests, it told rightly whether a magnet has a net moment or is an antiferromagnet in 124 of 135, missed measured ordered moments by 0.4 μB on average, and gave an order to 9 of 22 that really have none. Its competing phases and elements may have used one too. Put on one zero, their energies agreed within 0.13 meV per atom in nine of ten, but about one magnetic run in fifty ended in another state."}, "notes": ["The moments are spins alone, and a site's is that within a sphere whose radius is about 0.4 of its atom's shortest bond.", "A label such as O3 counts that element's sites, in the structure's order."], "caution": "Some of these results are doubtful; see the notes after them.", "values": {"magnetic_order": "ferromagnetic", "kind_of_order_is_decided_in_this_method": true, "net_moment_μB_per_formula_unit": 1.0, "magnetisation_T": 0.08, "site_moments_μB": {"Cu": 0.68, "O3": 0.05, "O5": 0.07, "O6": 0.05, "O8": 0.05}, "list_of_orders": [{"order": "parallel spins", "energy_meV_per_magnetic_atom": 0}, {"order": "spins opposed in none of the Cu–Cu pairs at 4.67 Å, none at 5.55 Å and all at 5.68 Å", "energy_meV_per_magnetic_atom": 0.4}, {"order": "spins opposed in all of the Cu–Cu pairs at 4.67 Å, all at 5.55 Å and all at 5.68 Å", "energy_meV_per_magnetic_atom": 0.6}, {"order": "spins opposed in none of the Cu–Cu pairs at 4.67 Å, all at 5.55 Å and all at 5.68 Å", "energy_meV_per_magnetic_atom": 0.6}]}, "structure": {"cell": {"a": 7.597, "b": 8.092, "c": 10.089, "beta": 110.5}, "sites": [["Cu", "4c", 0.197, 0, 0.2369], ["Zn", "4c", 0.1636, 0.8539, 0.7289], ["V", "4c", 0.2254, 0.6544, 0.036], ["V", "4c", 0.2387, 0.1866, 0.5435], ["O", "2a", 0, 0.564, 0], ["O", "2b", 0, 0.2428, 0.5], ["O", "4c", 0.1209, 0.8399, 0.3532], ["O", "4c", 0.1133, 0.0309, 0.8508], ["O", "4c", 0.2376, 0.1809, 0.1246], ["O", "4c", 0.2146, 0.6602, 0.6097], ["O", "4c", 0.2239, 0.511, 0.367], ["O", "4c", 0.2717, 0.3368, 0.8885]], "relaxed_in": "r²SCAN", "starting_structure": "a calculated one from the Materials Project"}, "ground_state": {"method": "r²SCAN", "program": "dft", "energy_above_hull_meV_per_atom": 3}, "notes_on_the_results": {"notes": ["By their coarse meshes of k-points, the list's energies can be several meV off.", "The lowest orders that were compared lie within 1 meV per magnetic atom of each other, so in this method the crystal would order only below about 10 K, if at all, unless other pairs of spins couple more strongly.", "This is the lowest state found from ten collinear starts. The list's distances and energies, per Cu, are from rougher runs with fewer k-points, on the structure relaxed from parallel spins. With the full k-points, and relaxed only where that promised a gain, the best other state lies 0.5 meV per Cu higher. The list leaves out further states, from +0.9 up.", "Without a U, the gap in r²SCAN of a compound with moments on an open d shell can be several times too narrow."]}}